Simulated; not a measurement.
{"formula": "ZnSiAsP", "space_group": "Cc", "property": "band gap", "method": {"name": "HSE06, without phonons or spin–orbit coupling, but for the values that name the coupling", "program": "dft", "known_error": "In our tests on 150 semiconductors to which it gave 1 to 4 eV, HSE06 missed the measured gap by 0.3 eV on average, and was up to about 1 eV too narrow in ionic ones."}, "structure": {"cell": {"a": 7.771, "b": 7.766, "c": 6.576, "beta": 125.75}, "sites": [["Zn", "4a", 0, 0.1338, 0], ["Si", "4a", 0.0137, 0.3803, 0.4998], ["As", "4a", 0.1403, 0.1307, 0.7499], ["P", "4a", 0.1256, 0.3842, 0.2502]], "relaxed_in": "r²SCAN", "starting_structure": "a calculated one from the Open Quantum Materials Database"}, "values": {"band_gap_eV": 1.81, "gap_type": "direct", "valence_top_at": "Γ", "conduction_bottom_at": "Γ", "least_direct_gap_eV": 1.81, "band_gap_with_spin_orbit_eV": 1.79}, "ground_state": {"method": "r²SCAN", "program": "dft", "energy_above_hull_meV_per_atom": 4, "band_gap_eV": 1.42, "magnetic_order": "none"}, "notes_on_the_results": {"notes": ["The gap with spin–orbit coupling is HSE06's, less the 0.02 eV that the coupling takes from the gap in r²SCAN on this structure."]}, "run_times": {"this_property": ["HSE06 single point with band energies (8 atoms, 100 k-points, bands at 3 k-points): 32 s on 16 vCPUs (AMD EPYC).", "r²SCAN+SOC single point with band energies (8 atoms, 60 k-points, with a search for the band edges over many further k-points): 22 s on 16 vCPUs (AMD EPYC).", "Together these used 14 vCPU-minutes.", "Of these, the runs added for a study of the band edges with spin–orbit coupling (methods run: r²SCAN+SOC) used 5.9 vCPU-minutes.", "A calculation may also rest on runs that weren't added for it."]}}